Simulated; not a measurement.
{"formula": "C4H6N10", "space_group": "P2_1/c", "property": "refractive index and optical absorption", "method": {"name": "r²SCAN+rVV10 by independent particles, moved to HSE06's gap, without excitons, local fields, phonons or spin–orbit coupling", "program": "dft", "known_error": "In our tests on three crystals of molecules or rare-gas atoms the refractive index was 6 to 9% too high, partly because their relaxed cells are denser than the measured ones."}, "notes": ["Local fields, which are strong in a molecule or a molecular ion, would lower the index most along its bonds, and can halve the birefringence.", "The onsets rest on HSE06's gap, which is too narrow in such crystals, and leave out excitons, which lower a real edge and so take back much of that error, or reverse it. In our two tests, that gap lay 0.3 and 0.4 eV above the measured edge of absorption."], "caution": "The crystal's structure or ground state is in some doubt; see the notes after the results.", "structure": {"cell": {"a": 3.461, "b": 12.066, "c": 8.725, "beta": 105.26}, "sites": [["C", "4e", 0.2222, 0.215, 0.3727], ["C", "4e", 0.2764, 0.1112, 0.8863], ["H", "4e", 0.0729, 0.0532, 0.3286], ["H", "4e", 0.217, 0.7244, 0.3603], ["H", "4e", 0.3599, 0.0839, 0.5165], ["N", "4e", 0.0186, 0.1283, 0.7455], ["N", "4e", 0.0131, 0.7397, 0.7616], ["N", "4e", 0.2678, 0.1055, 0.4006], ["N", "4e", 0.3751, 0.0039, 0.9322], ["N", "4e", 0.4121, 0.2051, 0.9688]], "relaxed_in": "r²SCAN+rVV10", "starting_structure": "a measured one from the Crystallography Open Database"}, "values": {"refractive_index_at_long_wavelengths": 2.09, "electronic_permittivity": 4.38, "refractive_index_at_589_nm": 2.63, "refractive_index_at_589_nm_by_polarisation": {"at 32° from a": 1.59, "along b": 2.98, "at 47° from c": 3.05}, "birefringence_at_long_wavelengths": 0.801, "birefringence_at_589_nm": 1.467, "abbe_number": null, "onset_of_direct_absorption_at_1_per_μm_eV": 2.31, "onset_above_band_gap_eV": 0.0, "onset_of_direct_absorption_at_10_per_μm_eV": 2.36, "direct_absorption_at_589_nm_per_μm": 0, "efficiency_of_an_ideal_solar_cell_0.5_μm_thick_by_direct_absorption_percent": 16.2}, "ground_state": {"method": "r²SCAN+rVV10", "program": "dft", "energy_above_hull_meV_per_atom": 182, "magnetic_order": "none"}, "notes_on_the_results": {"notes": ["Every transition is moved up by 0.72 eV, which makes the least direct gap 2.31 eV, as in HSE06. That is also its band gap.", "The transition across r²SCAN+rVV10's least direct gap, at Γ, is weak: its Kane energy 2|p|²/m is 0.44 eV, as a mean over polarisations. The first transition at that point whose mean Kane energy is 1 eV or more lies 0.12 eV higher. But absorption is strong just above that gap, so the transition across the least direct gap doesn't describe the edge.", "Some polarisation reaches 1 per μm at 2.31 eV, and at 2.42 eV all of them do, a spread of 0.11 eV. The first polarisation lies along b and the last at 35° from c, 90° apart.", "Up to 9 eV, the mean ε₂, smoothed by 0.1 eV, has 6 peaks, of which the lowest in energy and the most prominent are 7.4 at 2.5 eV, 1.5 at 4.3 eV, 2.8 at 6.4 eV and 2.4 at 7.7 eV.", "The mean index doesn't rise from 656 nm to 486, where it is 2.42 and 2.24, so it has no Abbe number.", "Sunlight (AM1.5G) offers 8.8 mA/cm² above the band gap of 2.31 eV, of which a film 500 nm thick on a mirror, with no reflection at its front, absorbs 8.8. With only the radiative loss of a perfect absorber with that gap, a film's efficiency would be 16.2%.", "The remaining notes are on the crystal's structure and ground state.", "In our tests on crystals of molecules, so narrow a gap in r²SCAN+rVV10 was typically 25 to 40% narrower than HSE06's, which may itself be too narrow."]}, "run_times": {"this_property": ["HSE06 single point with band energies (40 atoms, 28 k-points, bands at 7 k-points): 23 s on 16 vCPUs (AMD EPYC).", "r²SCAN+rVV10 single point with independent-particle optics (40 atoms, 48 k-points, 24-point k-mesh for the optics, 163 bands, k·p interpolation between the k-points): 29 s on 16 vCPUs (AMD EPYC).", "r²SCAN+rVV10 single point with independent-particle optics (40 atoms, 48 k-points, 1 k-point for the optics, 51 empty bands): 16 s on 16 vCPUs (AMD EPYC).", "Together these used 18 vCPU-minutes."]}}